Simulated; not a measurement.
{"formula": "MgIn2CrF6", "space_group": "I4/mmm", "property": "magnetocrystalline anisotropy and orbital moments", "method": {"name": "r²SCAN with spin–orbit coupling, in the projected form, by second variation", "program": "dft", "known_error": "Our tests hardly cover such a crystal, and so don't give its error. r²SCAN has no unique form for spins that can tilt. On 60 random magnets with small cells, in the DFT code but with older PAW data and coarser k-meshes, the spin–orbit part in its multicollinear form, which we trust less, differed from the projected form's by a median of 21%, and had the other sign for 6. In the projected form, second variation came within 10% of self-consistent runs for 56 of the 58 of those that had both."}, "notes": ["These values belong to the calculated collinear order, which may well not be the real one, and another order would have others.", "None of the insulators with first-row d³ or high-spin d⁵ ions that we set against measurement had a measured anisotropy over 0.3 meV per magnetic atom. Where the calculated one was larger, PBE and r²SCAN have differed by as much as a factor of two or three.", "The anisotropy is for 0 K, and includes the dipolar energy. We haven't tested the orbital moments against measurements.", "The remaining notes are on the crystal's structure and ground state.", "In our tests on five chlorides and bromides, the gap in r²SCAN with a U was up to 1.5 eV too narrow. We have tested no fluoride, whose gap may be several eV too narrow.", "r²SCAN+U can choose the wrong magnetic order, or give one to a crystal that really has none."], "caution": "Some of these results are doubtful; see the notes after them.", "values": {"anisotropy_constant_MJ_per_m3": -0.47, "anisotropy_energy_meV_per_magnetic_atom": -0.42, "easy_plane_at_right_angles_to": "c", "direction_is_clear_of_the_known_error": null, "field_that_turns_it_out_of_the_plane_T": 3.6, "spin_magnetisation_T": 0.33, "orbital_moments_μB": {"spins along c": {"Cr": -0.001}, "spins along a": {"Cr": -0.028}}}, "structure": {"cell": {"a": 5.961, "c": 8.019}, "sites": [["Mg", "2a", 0, 0, 0], ["In", "4d", 0, 0.5, 0.25], ["Cr", "2b", 0, 0, 0.5], ["F", "4e", 0, 0, 0.2528], ["F", "8h", 0.2378, 0.2378, 0]], "relaxed_in": "r²SCAN+U (U = 1 eV on Cr)", "starting_structure": "a calculated one from the Alexandria database"}, "ground_state": {"method": "r²SCAN+U", "program": "dft", "energy_above_hull_meV_per_atom": 124, "magnetic_order": "ferromagnetic", "kind_of_order_is_decided_in_this_method": false}, "notes_on_the_results": {"notes": ["These values may be far off, even in sign, since it is an insulator whose Cr has 4 of one spin's d orbitals, and none of the other's, over 80% full.", "Spin–orbit coupling is added to the collinear state by second variation. In r²SCAN the spin moments within atomic spheres are Cr 3.13 μB. This calculation leaves out the U, so its moments and gap differ from the ground state's. Without spin–orbit coupling, and on a rough k-mesh, the gap is about 0.7 eV.", "The spins come out lying in the plane at right angles to c. Along c they cost 0.42 meV per magnetic atom more, so K = −0.47 MJ/m³.", "In meV per magnetic atom, the energy along a less that along c is made of −0.42 from spin–orbit coupling in second variation and +0.00 from the dipolar fields between the atoms (without a sample's shape). Half the change in each element's spin–orbit energy is Mg +0.00, In +0.02, Cr −0.47, F +0.02. That splits what two elements cause together equally between them, and would add up to the first part if second order were exact.", "Orbital moments are means over a site's atoms, projected on orthogonalised (Löwdin) atomic orbitals, in second variation, and positive where parallel to the atom's spin.", "As a magnet it has no easy axis, and so no magnetic hardness.", "The dipolar part is summed over the spin density of the run without spin–orbit coupling. It leaves out each atom's field on itself, taking an atom to be all the points that lie nearest to it. With touching spheres as the atoms, it would be −0.01 meV per magnetic atom, in place of +0.00.", "In its projected form, r²SCAN sees the spin density only along the direction that is being tested, so a tilt of the spins away from that direction has no exchange field.", "The finest k-mesh has 1,000 points, with a smearing of 0.05 eV. The directions are compared by their free energies at that smearing. The PAW data and the cutoff, of 627 eV, are the defaults of the DFT code.", "The remaining notes are on the crystal's structure and ground state.", "The magnetic order is undecided, since the lowest states are too close to rank with confidence.", "The gap depends on the order: in r²SCAN+U and on the same k-points, another state, with opposed spins and no net moment, has a gap that is 0.26 eV wider."]}, "run_times": {"this_property": ["r²SCAN single point, 2 runs (10 atoms, spin-polarised): 23 s (5×5×5 k-mesh) and 25 s (75 k-points) on 4 vCPUs (Intel Xeon).", "NumPy and SciPy, dipolar sum over the spin density: 14 s on 4 vCPUs (Intel Xeon).", "r²SCAN single point with force-theorem magnetic anisotropy, continued from the converged state (10 atoms, 5×5×5 k-mesh, 10×10×10 k-mesh for the non-self-consistent bands, spin-polarised): 3.2 min on 4 vCPUs (Intel Xeon).", "Together these used 17 vCPU-minutes."]}}